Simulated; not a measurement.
{"formula": "Se2Br2", "space_group": "P2_1/c", "property": "relaxed structure and formation energy", "method": {"name": "r²SCAN+rVV10", "program": "dft", "known_error": "On crystals of molecules or chains in our tests, it missed measured formation enthalpies by 0.07 eV per atom and volumes by 3% on average. Its competing phases and elements may have used any of our builds. Put on one zero, their energies agreed within 0.13 meV per atom in nine of ten, but about one magnetic run in fifty ended in another state."}, "notes": ["A learned potential took the relaxation's first steps, and DFT finished it. No distortion of lower symmetry was looked for, except any that an order of spins or orbitals brings, so the crystal may be unstable against one.", "The hull is built from a list of measured and predicted phases of these elements, in the same method. Most of those were relaxed by a learned potential and then loosely by DFT, which in a few left the potential's cell as it was.", "The cohesive energy is relative to free atoms, and not to free molecules.", "A label such as Se1 counts that element's sites, in the structure's order.", "A real form can lie above another if it is made at high pressure or temperature. DFT can also misrank two forms, as r²SCAN puts rutile above anatase, and hcp Co above bcc."], "caution": "Some of these results are doubtful; see the notes after them.", "values": {"formation_energy_eV_per_atom": -0.086, "energy_above_hull_meV_per_atom": 10, "cohesive_energy_eV_per_atom": 2.18, "band_gap_eV": 1.8, "gap_is_direct": false, "least_direct_gap_eV": 2.03, "density_g_per_cm3": 4.18, "volume_Å3_per_atom": 31.52, "magnetic_order": "none", "dimensions_of_bonding": 0, "is_polar": false, "nearest_neighbours_Å": {"Se–Se": 2.23, "Se–Br": 2.41}, "neighbours": {"Se1": "1 Se at 2.23 Å and 1 Br at 2.41 Å (Se–Se–Br 104°)", "Se2": "1 Se at 2.23 Å and 1 Br at 2.43 Å (Se–Se–Br 105°)", "Br1": "1 Se at 2.41 Å", "Br2": "1 Se at 2.43 Å"}, "lowest_mixture_of_other_formulas": [{"formula": "SeBr4", "space_group": "C2/c", "share_of_atoms": 0.625, "formation_energy_eV_per_atom": -0.154, "structure_is_by_analogy": true}, {"formula": "Se", "share_of_atoms": 0.375}], "energy_above_that_mixture_meV_per_atom": 10}, "measured": ["Measured at an unlisted temperature: a = 7.345 Å, b = 14.282 Å, c = 4.974 Å and β = 97.11° (Zeitschrift für Naturforschung B 38, 1, 1983; COD 7222750). The relaxed volume is 2.6% smaller. In the measured cell, the relaxed fractional coordinates put every atom within 0.14 Å of its measured place. One Se atom's nearest Br in the measured crystal lies at 2.37 Å, and in the relaxed one those two lie 2.43 Å apart. Either the calculation or the measurement may be at fault, since published coordinates are often much less sure than the cell.", "Measured: volume 32.36 Å³/atom (diffraction)."], "structure": {"cell": {"a": 7.347, "b": 14.042, "c": 4.911, "beta": 95.43}, "sites": [["Se", "4e", 0.1063, 0.139, 0.4203], ["Se", "4e", 0.2938, 0.0441, 0.681], ["Br", "4e", 0.1678, 0.645, 0.8456], ["Br", "4e", 0.454, 0.1492, 0.0146]], "relaxed_in": "r²SCAN+rVV10", "before_relaxation": {"source": "a measured one from the Crystallography Open Database", "space_group": "P2_1/c", "cell": {"a": 7.345, "b": 14.282, "c": 4.974, "beta": 97.11}, "sites": [["Se", "4e", 0.0956, 0.1415, 0.4404], ["Se", "4e", 0.2939, 0.0488, 0.6951], ["Br", "4e", 0.1659, 0.6436, 0.8256], ["Br", "4e", 0.4484, 0.1504, 0.024]]}}, "notes_on_the_results": {"notes": ["The strongest bonds, judged by their lengths, form separate Se₂Br₂ groups, and the shortest contact between those is Se–Br at 3.21 Å.", "The formation energy is relative to trigonal Se and solid Br₂.", "Another structure of this formula, a measured one (COD 7222752) in space group Aea2, lies 9 meV per atom below the crystal. That structure has a formation energy of −0.095 eV per atom and 30.0 Å³ per atom, and is listed with 8 atoms in its primitive cell. It is made of separate Se₂Br₂ molecules with the same bonds as the crystal's. On its own mesh of k-points, that structure's gap is 1.5 eV in r²SCAN+rVV10.", "No moments survive from a start with parallel spins.", "The band gap is indirect, from a point near k = (0.46, 0.08, −0.4) to the zone-boundary point k = (0, 0.5, 0.5). The least direct gap lies at a point near k = (0.04, 0.08, −0.45). Here k is in the reciprocal axes of the conventional cell.", "In our tests on crystals of molecules, so narrow a gap in r²SCAN+rVV10 was typically 25 to 40% narrower than HSE06's, which may itself be too narrow."]}, "run_times": {"relaxation_and_ground_state": ["r²SCAN+rVV10 single point (16 atoms, 24 k-points, spin-polarised): 7 s on 16 vCPUs (AMD EPYC).", "r²SCAN+rVV10 relaxation, 2 runs (16 atoms): 14 s (80 k-points, 2 steps) and 24 s (24 k-points, 11 steps) on 16 vCPUs (Intel Xeon).", "r²SCAN+rVV10 single point with band energies, 3 runs (16 atoms, 20 k-points): from 6 s (bands at 15 k-points) to 20 s (bands at 46 k-points) on 16 vCPUs, summing to 35 s.", "Together these used 21 vCPU-minutes."]}}